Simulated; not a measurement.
{"formula": "Pd6Ag5Au", "space_group": "C2/m", "property": "plasma frequency and Fermi velocity", "method": {"name": "r²SCAN", "program": "The DFT code and BoltzTraP2 26.3.1", "known_error": "In our tests on 28 metals, its plasma frequencies missed the measured ones by 13% in the median and were mostly too high, most of all in the magnets Fe and FeSn, at 1.7 and 2.6 times the measured."}, "notes": ["BoltzTraP2 interpolated the bands from 6618 irreducible k-points. The sums over the Fermi surface are at 300 K, without spin–orbit coupling. The plasma frequency is Drude's, unscreened. All electrons are taken to have one mean free path λ, which isn't calculated. Correlations that make electrons heavier are left out."], "structure": {"cell": {"a": 4.9, "b": 8.487, "c": 9.375, "beta": 100.11}, "sites": [["Pd", "4i", 0.2512, 0, 0.7505], ["Pd", "8j", 0.2497, 0.3338, 0.7503], ["Ag", "2a", 0, 0, 0], ["Ag", "4g", 0, 0.3329, 0], ["Ag", "4h", 0, 0.1667, 0.5], ["Au", "2d", 0, 0.5, 0.5]], "relaxed_in": "r²SCAN", "starting_structure": "a calculated one from the Alexandria database"}, "values": {"plasma_frequency_eV": 5.63, "rms_fermi_velocity_1e5_m_per_s": 6.15, "resistivity_times_mean_free_path_1e-16_ohm_m2": 10.9, "lowest_plasma_frequency_eV": 5.38, "highest_plasma_frequency_eV": 5.76, "resistivity_times_mean_free_path_along_best_axis_1e-16_ohm_m2": 9.66, "resistivity_times_mean_free_path_along_worst_axis_1e-16_ohm_m2": 14.5}, "ground_state": {"method": "r²SCAN", "program": "dft", "energy_above_hull_meV_per_atom": 1, "magnetic_order": "none"}, "notes_on_the_results": {"notes": ["The plasma frequency is 5.76 eV along a, 5.73 along b and 5.38 normal to the ab plane, with a root mean square of 5.63. On their own k-mesh, these sums have 0.51 states per eV and atom at the Fermi level.", "The resistivity times λ is 9.66 × 10⁻¹⁶ Ω m² along a, 9.84 along b and 14.5 normal to the ab plane, with a harmonic mean of 10.9."]}, "run_times": {"this_property": ["r²SCAN single point with band energies, 21 runs (12 atoms, 256 k-points): from 14 s (bands at 115 k-points) to 54 s (bands at 736 k-points) on 16 vCPUs, summing to 11 min.", "BoltzTraP2, band interpolation and Boltzmann transport, 4 runs (12 atoms): from 14 s (10 bands, 115 irreducible k-points) to 48 s (11 bands, 2,464 irreducible k-points) on 4 vCPUs (Intel Xeon), summing to 96 s.", "BoltzTraP2, band interpolation and Boltzmann transport (12 atoms, 11 bands, 6,618 irreducible k-points): 1.9 min on 32 vCPUs (AMD EPYC).", "Together these used 3.9 vCPU-hours."]}}